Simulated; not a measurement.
{"formula": "SrFeGa4", "space_group": "Pmma", "property": "orbital make-up of the electronic states", "method": {"name": "r²SCAN, with Löwdin's projections of the states", "program": "our DFT code", "known_error": "In our tests on 61 crystals, our DFT code and VASP agreed within 0.05 eV on a centre and 1 point on a share nine times in ten, but another choice of orbitals often changes a share by 10 to 60% of itself, and typically moves a centre by 0.1 eV, or by 0.3 for an early metal's d and 0.7 for a metal's p."}, "notes": ["Our DFT code projects the states on free atoms' orbitals, made orthogonal by Löwdin's method, and our own script averages over energy, so counts and shares are approximate.", "A shell's centre is the mean energy of the middle 80% of its filled states, over all its element's atoms, and its marks are the means around their 10% and 90% points. Its count includes its share of the bonds, so a formally empty shell has one too.", "Energies are from the Fermi level, and states are counted down to −12 eV, or −17 for Ga 4s and Ga 4p. A shell may have gaps between its marks, so its centre is a mean and needn't be a level. Weight in a distant band can pull a mark far out, and the centre too.", "Densities of states are of both spins, and are converged to about 5%, except beside narrow peaks and in dips. Those at the Fermi level are averaged over about 0.1 eV, so beside a steep edge they take in its tail.", "The rest of the states lies in shells that aren't named, such as most elements' outer s, or in no orbital, as between the atoms. Most metals' empty p shells aren't projected on, so their neighbours' counts and shares take in part of that weight.", "The empty d shell of Sr is projected on for the shares, and not for the counts.", "The d shell of Sr is wide enough to take in part of the neighbours' states, so its weight at the Fermi level can be too high.", "The remaining notes are on the crystal's structure and ground state.", "r²SCAN puts the magnetic metals Cr, Fe and Co too low in energy beside many of their compounds, so one that has been made can seem unstable, most of all where that element is among its competing phases.", "r²SCAN can give a metal moments that are too large, or that the real one lacks, and can choose the wrong order."], "structure": {"cell": {"a": 7.834, "b": 3.968, "c": 7.388}, "sites": [["Sr", "2e", 0.25, 0, 0.3887], ["Fe", "2e", 0.25, 0, 0.825], ["Ga", "2a", 0, 0, 0], ["Ga", "2f", 0.25, 0.5, 0.0536], ["Ga", "4j", 0.0691, 0.5, 0.7187]], "relaxed_in": "r²SCAN", "starting_structure": "a calculated one from the Alexandria database"}, "values": {"filled_shells": {"Fe 3d": {"electrons_per_atom": 6.9, "centre_eV": -2.4, "lower_mark_eV": -4.1, "upper_mark_eV": -0.7}, "Ga 4s": {"electrons_per_atom": 1.2, "centre_eV": -6.08, "lower_mark_eV": -9.7, "upper_mark_eV": -2.1}, "Ga 4p": {"electrons_per_atom": 2.2, "centre_eV": -3.24, "lower_mark_eV": -8.1, "upper_mark_eV": -0.7}}, "states_at_the_fermi_level_per_eV_per_atom": 0.37, "mean_states_per_eV_per_atom_in_ranges_from_the_fermi_level": {"−1.5 to 0 eV": 0.55, "−0.3 to 0 eV": 0.41, "0 to 0.3 eV": 0.37, "0 to 1.5 eV": 0.42}, "shares_at_the_fermi_level_percent": {"Fe 3d": 39, "Ga 4p": 38, "Sr 4d": 10, "Ga 4s": 8, "the rest": 4}, "states_at_the_fermi_level_per_eV_per_atom_of_its_element": {"Sr 4d": 0.22, "Fe 3d": 0.87, "Ga 4s": 0.042, "Ga 4p": 0.21}}, "ground_state": {"method": "r²SCAN", "program": "our DFT code", "energy_above_hull_meV_per_atom": 155, "magnetic_order": "antiferromagnetic"}, "notes_on_the_results": {"notes": ["Within 1.5 eV of the Fermi level the density of states, per eV and atom and averaged over about 0.1 eV, is highest (0.77) at −1.35 eV. Within 1.5 eV of the Fermi level it is lowest (0.36) at +0.05 eV."]}, "run_times": {"this_property": ["Our DFT code, r²SCAN single point with density of states, 2 runs (24 atoms, 5×5×5 k-mesh, 9×9×9 k-mesh for the density of states, spin-polarised): 75 to 97 s each on 16 vCPUs (AMD EPYC).", "Of these, the runs added for the analysis of the shells (methods run: r²SCAN) used 20 vCPU-minutes.", "Of these, the runs added for the analysis of the Fermi level (methods run: r²SCAN) used 26 vCPU-minutes.", "A calculation may also rest on runs that weren't added for it."]}}